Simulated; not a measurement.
{"formula": "AgInO2", "space_group": "R-3m", "property": "Seebeck coefficient against doping and temperature", "of": {"carriers": "electrons"}, "method": {"name": "Boltzmann equation at a constant relaxation time, on r²SCAN's bands with spin–orbit coupling", "program": "The DFT code and BoltzTraP2 26.3.1", "known_error": "In our tests on 18 doped crystals with gaps under 1 eV in r²SCAN, it missed 76 measured coefficients by 24 μV/K in the median, and nine in ten by under 100."}, "notes": ["BoltzTraP2 interpolated the bands from 492 k-points that symmetry leaves distinct, and misses further points near the edges by about 1 meV.", "Each mass is that of one parabolic band with as many electrons and the same conductivity or Seebeck coefficient. Those are of the electrons alone, and count the undoped crystal's own among them.", "The values without an axis are for grains of all orientations side by side.", "While one sign of carrier conducts, the coefficient depends on how the relaxation time changes with energy, and not on its length. The second set of values has scattering in proportion to the density of states, which in doped crystals missed measurements by more, nearly always falling short, and sometimes had the wrong sign.", "The highest power factor is sought among the dopings of 10¹⁷ to 10²¹ per cm³ that give the coefficient the carriers' own sign, and leave the Fermi level within 0.5 eV of the gap.", "Doping only moves the Fermi level in the static crystal's bands, which is crude at 10²¹ per cm³. Phonon drag and polarons are left out, and whether the crystal can be so doped or so heated isn't calculated.", "The remaining notes are on the crystal's structure and ground state.", "r²SCAN puts Cu's and Ag's filled d levels too high, so such a compound's gap is typically 0.8 to 1.5 eV too narrow, and can close."], "caution": "Some of these results are doubtful; see the notes after them.", "structure": {"cell": {"a": 3.284, "c": 18.951}, "sites": [["Ag", "3a", 0, 0, 0], ["In", "3b", 0, 0, 0.5], ["O", "6c", 0, 0, 0.11]], "relaxed_in": "r²SCAN", "starting_structure": "a measured one from the Crystallography Open Database"}, "values": {"net_doping_per_cm3": [1e+18, 1e+19, 1e+20, 1e+21], "seebeck_coefficient_microvolt_per_K": {"300 K": [-350, -166, -47, null], "600 K": [-432, -247, -90, null], "900 K": [-248, -283, -126, null]}, "seebeck_coefficient_with_scattering_by_density_of_states_microvolt_per_K": {"300 K": [-300, -125, -27, null], "600 K": [-388, -200, -56, null], "900 K": [-350, -244, -84, null]}, "seebeck_coefficient_by_axis_microvolt_per_K": {"a": {"300 K": [-350, -165, -46, null], "600 K": [-430, -246, -89, null], "900 K": [-204, -278, -125, null]}, "c": {"300 K": [-350, -166, -47, null], "600 K": [-436, -248, -91, null], "900 K": [-320, -290, -128, null]}}, "conductivity_over_relaxation_time_1e18_per_ohm_m_s": {"300 K": [0.085, 0.84, 7.7, null], "600 K": [0.084, 0.82, 7.6, null], "900 K": [0.26, 0.83, 7.4, null]}, "conductivity_over_relaxation_time_by_axis_1e18_per_ohm_m_s": {"a": {"300 K": [0.076, 0.75, 6.9, null], "600 K": [0.075, 0.73, 6.7, null], "900 K": [0.24, 0.74, 6.6, null]}, "c": {"300 K": [0.1, 1.0, 9.5, null], "600 K": [0.1, 0.99, 9.4, null], "900 K": [0.3, 1.0, 9.2, null]}}, "undoped_seebeck_coefficient_microvolt_per_K": {"600 K": -306, "900 K": -197}, "undoped_seebeck_coefficient_with_scattering_by_density_of_states_microvolt_per_K": {"600 K": -557, "900 K": -367}, "undoped_seebeck_coefficient_by_axis_microvolt_per_K": {"a": {"600 K": -236, "900 K": -139}, "c": {"600 K": -423, "900 K": -296}}, "undoped_conductivity_over_relaxation_time_1e18_per_ohm_m_s": {"600 K": 0.014, "900 K": 0.22}, "undoped_conductivity_over_relaxation_time_by_axis_1e18_per_ohm_m_s": {"a": {"600 K": 0.013, "900 K": 0.21}, "c": {"600 K": 0.015, "900 K": 0.25}}, "undoped_carriers_of_each_sign_per_cm3": {"600 K": 1.3e+17, "900 K": 2.3e+18}, "fermi_level_above_the_conduction_band_bottom_eV": {"300 K": [-0.04, 0.04, 0.23, null], "600 K": [-0.13, 0.0, 0.22, null], "900 K": [-0.17, -0.06, 0.2, null]}, "conductivity_mass_in_electron_masses": {"300 K": [0.33, 0.33, 0.36, null], "600 K": [0.34, 0.35, 0.37, null], "900 K": [0.36, 0.36, 0.38, null]}, "seebeck_mass_in_electron_masses": {"300 K": [0.33, 0.33, 0.34, null], "600 K": [0.33, 0.33, 0.34, null], "900 K": [0.34, 0.34, 0.35, null]}, "highest_power_factor_over_relaxation_time_1e10_W_per_m_K2_s": {"300 K": 2.4, "600 K": 6.6, "900 K": 12}, "doping_at_that_power_factor_per_cm3": {"300 K": 2e+19, "600 K": 5e+19, "900 K": 9e+19}, "seebeck_coefficient_at_that_power_factor_microvolt_per_K": {"300 K": -134, "600 K": -134, "900 K": -133}, "gap_of_these_bands_eV": 0.72}, "ground_state": {"method": "r²SCAN", "program": "dft", "energy_above_hull_meV_per_atom": 0, "magnetic_order": "none"}, "notes_on_the_results": {"notes": ["The undoped crystal's own electrons and holes change the coefficient by 10 μV/K or more up to 10¹⁹ per cm³ at 900 K, and the second set's often at heavier doping and lower temperature too. Those values hang on the gap, and on giving electrons and holes the same relaxation time. r²SCAN usually makes a gap too narrow. HSE06 gives these bands a gap of 1.61 eV.", "The bands have a gap of 0.72 eV, against a gap of 0.73 eV without spin–orbit coupling.", "Within 0.3 eV of their bottom, the conduction bands have minima at Γ (one valley).", "The undoped values hang on the gap, and the coefficient above all on the assumption that electrons and holes have the same relaxation time. At 300 K the gap is too wide for the sums to give them.", "A null Seebeck coefficient at one doping is where the Fermi level would lie over 0.5 eV beyond the gap, which wasn't calculated."]}, "run_times": {"this_property": ["r²SCAN+SOC single point with band energies (4 atoms, 432 k-points, bands at 80 k-points): 19 s on 4 vCPUs (AMD EPYC).", "r²SCAN+SOC single point with band energies, 2 runs (4 atoms, 432 k-points): 13 s (bands at 229 k-points) and 17 s (bands at 223 k-points) on 16 vCPUs (AMD EPYC).", "BoltzTraP2, band interpolation and Boltzmann transport (4 atoms, 3 bands, 492 irreducible k-points): 7 s on 4 vCPUs (AMD EPYC).", "BoltzTraP2, band interpolation and search for valleys (4 atoms, 3 bands, 492 irreducible k-points): 5 s on 4 vCPUs (AMD EPYC).", "Together these used 10 vCPU-minutes."]}}